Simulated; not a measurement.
{"formula": "Ta2Be17", "space_group": "R-3m", "property": "plasma frequency and Fermi velocity", "method": {"name": "r²SCAN", "program": "The DFT code and BoltzTraP2 26.3.1", "known_error": "In our tests on 28 metals, its plasma frequencies missed the measured ones by 13% in the median and were mostly too high, most of all in the magnets Fe and FeSn, at 1.7 and 2.6 times the measured."}, "notes": ["BoltzTraP2 interpolated the bands from 144 irreducible k-points. The sums over the Fermi surface are at 300 K, without spin–orbit coupling. The plasma frequency is Drude's, unscreened. All electrons are taken to have one mean free path λ, which isn't calculated. Correlations that make electrons heavier are left out."], "values": {"plasma_frequency_eV": 4.38, "rms_fermi_velocity_1e5_m_per_s": 5.92, "resistivity_times_mean_free_path_1e-16_ohm_m2": 15.9, "lowest_plasma_frequency_eV": 4.27, "highest_plasma_frequency_eV": 4.61, "resistivity_times_mean_free_path_along_best_axis_1e-16_ohm_m2": 14.5, "resistivity_times_mean_free_path_along_worst_axis_1e-16_ohm_m2": 16.7}, "structure": {"cell": {"a": 7.347, "c": 10.687}, "sites": [["Ta", "6c", 0, 0, 0.3408], ["Be", "6c", 0, 0, 0.0991], ["Be", "9d", 0.5, 0, 0.5], ["Be", "18f", 0.2952, 0, 0], ["Be", "18h", 0.1639, 0.8361, 0.489]], "relaxed_in": "r²SCAN", "starting_structure": "a calculated one from the Materials Project"}, "ground_state": {"method": "r²SCAN", "program": "dft", "energy_above_hull_meV_per_atom": 0, "magnetic_order": "none"}, "notes_on_the_results": {"notes": ["The plasma frequency is 4.27 eV in the ab plane and 4.61 along c, with a root mean square of 4.38.", "The resistivity times λ is 16.7 × 10⁻¹⁶ Ω m² in the ab plane and 14.5 along c, with a harmonic mean of 15.9."]}, "run_times": {"this_property": ["r²SCAN single point with band energies, 3 runs (19 atoms, 7×7×7 k-mesh): from 6 s (bands at 58 k-points) to 9 s (bands at 320 k-points) on 16 vCPUs (AMD EPYC), summing to 21 s.", "BoltzTraP2, band interpolation and Boltzmann transport, 2 runs (19 atoms, 4 bands): 5 s (58 irreducible k-points) and 6 s (144 irreducible k-points) on 4 vCPUs (AMD EPYC).", "Together these used 6.3 vCPU-minutes."]}}